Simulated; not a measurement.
{"formula": "YbNi5", "space_group": "P6/mmm", "property": "orbital make-up of the electronic states", "method": {"name": "r²SCAN, with Löwdin's projections of the states", "program": "our DFT code", "known_error": "In our tests on 61 crystals, our DFT code and VASP agreed within 0.05 eV on a centre and 1 point on a share nine times in ten, but another choice of orbitals often changes a share by 10 to 60% of itself, and typically moves a centre by 0.1 eV, or by 0.3 for an early metal's d and 0.7 for a metal's p."}, "notes": ["Our DFT code projects the states on free atoms' orbitals, made orthogonal by Löwdin's method, and our own script averages over energy, so counts and shares are approximate.", "A shell's centre is the mean energy of the middle 80% of its filled states, over all its element's atoms, and its marks are the means around their 10% and 90% points. Its count includes its share of the bonds, so a formally empty shell has one too.", "Energies are from the Fermi level, and states are counted down to −12 eV, or −17 for Yb 5d. A shell may have gaps between its marks, so its centre is a mean and needn't be a level. Weight in a distant band can pull a mark far out, and the centre too.", "Densities of states are of both spins, and are converged to about 5%, except beside narrow peaks and in dips. Those at the Fermi level are averaged over about 0.1 eV, so beside a steep edge they take in its tail.", "The rest of the states lies in shells that aren't named, such as most elements' outer s, or in no orbital, as between the atoms. Most metals' empty p shells aren't projected on, so their neighbours' counts and shares take in part of that weight.", "The d shell of Yb is wide enough to take in part of the neighbours' states, so its weight in the filled states and at the Fermi level can be too high.", "These states are calculated without spin–orbit coupling, which would split Yb 4f.", "The remaining notes are on the crystal's structure and ground state.", "r²SCAN binds trivalent Yb too weakly, by about 0.6 eV for each Yb atom beyond its usual error, and divalent YbCl₂ by 0.4, in our tests against measurement. It also puts Yb's filled 4f levels too high, which narrows the gap of a compound of divalent Yb or closes it.", "r²SCAN can give a metal moments that are too large, or that the real one lacks, and can choose the wrong order."], "caution": "The crystal's structure or ground state is in some doubt; see the notes after the results.", "structure": {"cell": {"a": 4.832, "c": 3.899}, "sites": [["Yb", "1a", 0, 0, 0], ["Ni", "2c", "1/3", "2/3", 0], ["Ni", "3g", 0.5, 0, 0.5]], "relaxed_in": "r²SCAN", "starting_structure": "a measured one from the Crystallography Open Database"}, "values": {"filled_shells": {"Yb 5d": {"electrons_per_atom": 2.4, "centre_eV": -3.17, "lower_mark_eV": -5.7, "upper_mark_eV": -0.9}, "Yb 4f": {"electrons_per_atom": 13.5, "centre_eV": -0.73, "lower_mark_eV": -1.5, "upper_mark_eV": -0.2}, "Ni 3d": {"electrons_per_atom": 8.8, "centre_eV": -2.01, "lower_mark_eV": -3.7, "upper_mark_eV": -0.6}}, "states_at_the_fermi_level_per_eV_per_atom": 1.52, "mean_states_per_eV_per_atom_in_ranges_from_the_fermi_level": {"−1.5 to 0 eV": 3.37, "−0.3 to 0 eV": 2.04, "0 to 0.3 eV": 0.94, "0 to 1.5 eV": 0.6}, "shares_at_the_fermi_level_percent": {"Ni 3d": 51, "Yb 4f": 40, "Yb 5d": 3, "the rest": 7}, "states_at_the_fermi_level_per_eV_per_atom_of_its_element": {"Yb 5d": 0.23, "Yb 4f": 3.68, "Ni 3d": 0.92}}, "ground_state": {"method": "r²SCAN", "program": "our DFT code", "energy_above_hull_meV_per_atom": 0, "magnetic_order": "ferromagnetic", "kind_of_order_is_decided_in_this_method": false}, "notes_on_the_results": {"notes": ["Within 1.5 eV of the Fermi level the density of states, per eV and atom and averaged over about 0.1 eV, is highest (4.94) at −0.65 eV. It stays above half of that from −1.43 to −0.23 eV. Within 1.5 eV of the Fermi level it is lowest (0.36) at +0.95 eV.", "The remaining notes are on the crystal's structure and ground state.", "The magnetic order is undecided, since the lowest states are too close to rank with confidence.", "Spin–orbit coupling takes the ground state's density of states at the Fermi level from 1.52 to 1.94 per eV per atom. So large a change may come from a sharp peak, and is then unreliable."]}, "run_times": {"this_property": ["Our DFT code, r²SCAN single point with density of states (6 atoms, 9×9×9 k-mesh, 4,352-point k-mesh for the density of states, spin-polarised): 31 s on 16 vCPUs (AMD EPYC)."]}}